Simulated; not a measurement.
{"formula": "SrTeSe2", "space_group": "Pm", "property": "relaxed structure and formation energy", "method": {"name": "r²SCAN+rVV10", "program": "dft"}, "notes": ["A learned potential took the relaxation's first steps, and DFT finished it. No distortion of lower symmetry was looked for, except any that an order of spins or orbitals brings, so the crystal may be unstable against one.", "The values with spin–orbit coupling rest on a further run, with no atom moved. All the others leave it out.", "The hull is built from a list of measured and predicted phases of these elements, in the same method. Most of those were relaxed by a learned potential and then loosely by DFT, which in a few left the potential's cell as it was.", "The states at the Fermi level are averaged over about 0.1 eV.", "A label such as Se1 counts that element's sites, in the structure's order.", "The formation energy is relative to fcc Sr (ferromagnetic in r²SCAN+rVV10, unlike the real metal; the moments lower that metal by about 8 meV per Sr atom), trigonal Te and trigonal Se.", "Our list of phases has no other structure of this formula, so none was compared."], "structure": {"cell": {"a": 4.194, "b": 5.003, "c": 5.807, "beta": 106.06}, "sites": [["Sr", "1a", 0, 0, 0], ["Te", "1b", 0.4543, 0.5, 0.4323], ["Se", "1a", 0.6904, 0, 0.4419], ["Se", "1b", 0.4678, 0.5, 0.9194]], "relaxed_in": "r²SCAN+rVV10", "before_relaxation": {"source": "a calculated one from the Alexandria database", "space_group": "Pm", "cell": {"a": 4.282, "b": 5.056, "c": 5.836, "beta": 105.28}, "sites": [["Sr", "1a", 0, 0, 0], ["Te", "1b", 0.4551, 0.5, 0.4351], ["Se", "1a", 0.6846, 0, 0.4414], ["Se", "1b", 0.4704, 0.5, 0.9218]]}}, "values": {"formation_energy_eV_per_atom": -1.123, "energy_above_hull_meV_per_atom": 94, "cohesive_energy_eV_per_atom": 3.59, "band_gap_eV": 0.0, "states_at_fermi_level_per_eV_per_atom": 0.19, "unenhanced_sommerfeld_coefficient_mJ_per_K2_per_mol_of_atoms": 0.46, "density_g_per_cm3": 5.29, "volume_Å3_per_atom": 29.27, "magnetic_order": "none", "formation_energy_with_spin_orbit_eV_per_atom": -1.123, "band_gap_with_spin_orbit_eV": 0.0, "states_at_fermi_level_with_spin_orbit_per_eV_per_atom": 0.2, "dimensions_of_bonding": 3, "is_polar": true, "nearest_neighbours_Å": {"Te–Se": 2.69, "Sr–Se": 3.14}, "neighbours": {"Sr": "7 Se at 3.14 to 3.30 Å and 2 Te at 3.68 Å [2 more Te at 4.26 Å]", "Te": "4 Se (2 at 2.69, 1 at 2.81 and 1 at 2.99 Å) and 2 Sr at 3.68 Å", "Se1": "2 Te at 2.69 Å (137° apart) and 3 Sr (1 at 3.14, 1 at 3.18 and 1 at 3.30 Å)", "Se2": "2 Te at 2.81 and 2.99 Å and 4 Sr (2 at 3.29 and 2 at 3.30 Å)"}, "lowest_mixture_of_other_formulas": [{"formula": "SrTeSe3", "space_group": "P2_12_12_1", "share_of_atoms": 0.625, "formation_energy_eV_per_atom": -0.992, "structure_is_by_analogy": true}, {"formula": "SrSe", "space_group": "Fm-3m", "share_of_atoms": 0.25, "formation_energy_eV_per_atom": -2.388, "structure_is_from": "the Materials Project"}, {"formula": "Te", "share_of_atoms": 0.125}], "energy_above_that_mixture_meV_per_atom": 94}, "notes_on_the_results": {"notes": ["Through its 7 Se, Sr shares faces with 2 Sr, edges with 2 Sr and 6 Te, and corners with 8 Sr and 2 Te. Through its 4 Se, Te shares edges with 6 Sr, and corners with 2 Sr and 4 Te (Te–Se–Te 137 to 178°).", "No moments survive from a start with parallel spins.", "Its electrons could fill whole bands, but these overlap the next by at least 1.81 eV."], "on_the_method": {"known_error": "On compounds with a large volume per atom in our tests, it missed measured formation enthalpies by 0.06 eV per atom and volumes by 1.7% on average. Its competing phases and elements may have used any of our builds. Put on one zero, their energies agreed within 0.13 meV per atom in nine of ten, but about one magnetic run in fifty ended in another state."}}, "run_times": {"relaxation_and_ground_state": ["The learned potential PET-MAD, first guess at the structure, which DFT may not use (4 atoms): 12 s on 4 vCPUs (Intel Xeon).", "r²SCAN+rVV10 single point, 3 runs (4 atoms): from 16 s (280 k-points, light settings) to 26 s (280 k-points, spin-polarised, light settings) on 4 vCPUs (Intel Xeon), summing to 61 s.", "r²SCAN+rVV10 relaxation, 2 runs (4 atoms): 28 s (320 k-points, 9 steps) and 2.5 min (1,728 k-points, 11 steps) on 16 vCPUs (Intel Xeon).", "r²SCAN+rVV10 single point with band energies (4 atoms, 384 k-points, bands at 514 k-points): 11 s on 16 vCPUs (Intel Xeon).", "r²SCAN+rVV10 single point with density of states (4 atoms, 1,224 k-points): 24 s on 16 vCPUs (Intel Xeon).", "r²SCAN+rVV10+SOC single point with density of states (4 atoms, 1,224 k-points): 1.7 min on 16 vCPUs (Intel Xeon).", "Together these used 89 vCPU-minutes."]}}